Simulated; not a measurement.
{"material": "Ni₃B on Ge(001)", "family": "metallic compounds on silicon and germanium", "design": {"semiconductor": "Ge", "face": "(001)", "contact": "Ni3B"}, "name": "Ni₃B on Ge(001)", "semiconductor": "Ge", "semiconductor_face": "(001)", "contact": "Ni3B", "contact_structure": "relaxed from COD 8102955", "contact_space_group": "Pnma", "spin": "none, so any magnetic order is left out", "terminating_element": null, "segregated_element": null, "method": "Periodic cells of alternating semiconductor and contact, each with two interfaces and its own orientation of the contact, which takes the strain. The learned potential PET-MAD chose each cell's endings and arrangement. Our DFT code then relaxed all but the semiconductor's middle in r²SCAN (PAW, 480 eV). A barrier joins r²SCAN's Fermi level to the bulk's HSE06 band edges through the electrostatic potential in that middle, with spin–orbit coupling in the valence edge. It and the interface energy are means of the cell's two interfaces. The interface energy is against the bulk semiconductor and the strained contact, whose strain energy is the learned potential's, at the chemical potentials given, which are in the middle of any range that is left free, and against the pure element for any added atoms. That with no reservoir has each cell at the potentials that favour it least, of those that the two crystals allow. A relaxation has settled once its forces are under 0.12 eV/Å and the next step promises under 0.03 eV, or once they are under 0.35 eV/Å and two steps have gained under 0.03 eV.", "check_against_measurements": {"summary": "This method failed its comparison with measurements on such contacts. Against published barriers of 12 compound contacts on Si and Ge, half of them sputtered nitrides and most with one reading, it was 0.30 eV off (root mean square). The difference between two contacts was 0.36 eV off, which is worse than the 0.26 eV of predicting none, and had the right sign in only 7 of 18 pairs that differ by 0.2 eV or more. Three of the nitrides, including the worst miss, had an amorphous layer at the interface, which the calculation lacks, but it fails without them too. SiGe and interface energies are unchecked. So these values are this method's, and aren't known to be a real contact's.", "properties": {}}, "known_limit": "In the comparison with measurements, six of the seven contacts on Ge whose electron barriers were calculated under 0.35 eV measure 0.49 to 0.60 eV. So a low calculated electron barrier on Ge, or a high one for holes, is probably not a real contact's.", "notes": ["every interface is clean and at 0 K; the search lets the outer 3 to 4 Å of each crystal mix, which for a reactive metal can take up most or all of the contact, as that may be only 11 Å thick", "the search is short and can miss the lowest arrangement, and the barriers have no image lowering or band bending", "the k-mesh is shifted to leave out the zone's centre, so states at a band's very edge aren't sampled; a negative barrier means that the Fermi level lies in the band, and its size is rough", "VASP supplied the band edges' small steps from the k-mesh to the true extrema, and the spin–orbit shift"], "caution": "Some of these results are doubtful; see the notes after them.", "electron_barrier_eV": 0.54, "hole_barrier_eV": 0.12, "hse06_band_gap_eV": 0.65, "interface_energy_J_per_m2": 0.66, "interface_energy_with_no_reservoir_J_per_m2": 0.86, "values_are": "means over the cells", "cells_without_a_result": 0, "barrier_standard_error_eV": 0.14, "barrier_standard_error_is": "from the 0.14 eV by which such a contact's cells usually scatter", "chemical_potentials_against_the_elements_eV": {"Ge": 0.0, "Ni": -0.16, "B": -0.48}, "cells": [{"contact_face": "(111)", "contact_strains_percent": [3.6, -5.7], "area_angstrom2": 96.6, "formula": "B32Ge114Ni111", "electron_barrier_eV": 0.54, "hole_barrier_eV": 0.12, "interface_energy_J_per_m2": 0.66, "k_mesh": [4, 2, 1], "largest_force_eV_per_angstrom": 0.071, "relaxation_settled": true, "thickest_mixed_layer_angstrom": 2.5, "contact_atoms": 143, "contact_atoms_over_3.6_angstrom_from_the_semiconductors": 76, "structure_from_the_learned_potential": {"lattice_angstrom": [[-8.027, 0.0, 0.0], [-4.013, -12.04, 0.0], [-5.054, -5.724, 39.733]], "species": ["Ni", "Ni", "Ni", "Ni", "B", "Ni", "Ni", "B", "Ni", "Ni", "Ni", "Ni", "B", "B", "B", "B", "Ni", "Ni", "Ni", "Ni", "B", "B", "Ni", "Ni", "Ni", "Ni", "Ni", "Ni", "Ni", "Ni", "Ge", "Ni", "Ni", "Ni", "Ge", "Ni", "Ge", "Ni", "Ge", "Ge", "Ge", "Ge", "Ni", "Ni", "Ge", "Ge", "Ge", "Ni", "Ge", "Ge", "Ge", "Ge", "Ge", "Ge", "Ge", "Ge", "Ge", "Ge", "Ge", "Ge", "Ge", "Ge", "Ge", "Ge", "Ge", "Ge", "Ge", "Ge", "Ge", "Ge", "Ge", "Ge", "Ge", "Ge", "Ge", "Ge", "Ge", "Ge", "Ge", "Ge", "Ge", "Ge", "Ge", "Ge", "Ge", "Ge", "Ge", "Ge", "Ge", "Ge", "Ge", "Ge", "Ge", "Ge", "Ge", "Ge", "Ge", "Ge", "Ge", "Ge", "Ge", "Ge", "Ge", "Ge", "Ge", "Ge", "Ge", "Ge", "Ge", "Ge", "Ge", "Ge", "Ge", "Ge", "Ge", "Ge", "Ge", "Ge", "Ge", "Ge", "Ge", "Ge", "Ge", "Ge", "Ge", "Ge", "Ge", "Ge", "Ge", "Ge", "Ge", "Ge", "Ge", "Ge", "Ge", "Ge", "Ge", "Ge", "Ge", "Ge", "Ge", "Ge", "Ge", "Ge", "Ge", "Ni", "Ge", "Ni", "Ge", "Ge", "Ge", "Ge", "Ni", "Ge", "Ni", "Ni", "Ni", "Ni", "Ni", "Ge", "Ni", "Ni", "Ni", "Ni", "Ni", "Ni", "Ni", "B", "B", "Ni", "Ni", "Ni", "Ni", "B", "B", "B", "B", "Ni", "Ni", "Ni", "Ni", "B", "Ni", "Ni", "B", "Ni", "Ni", "Ni", "Ni", "Ni", "Ni", "Ni", "Ni", "Ni", "Ni", "Ni", "Ni", "Ni", "Ni", "B", "B", "Ni", "Ni", "Ni", "Ni", "B", "B", "B", "B", "Ni", "Ni", "Ni", "Ni", "B", "B", "Ni", "Ni", "Ni", "Ni", "Ni", "Ni", "Ni", "Ni", "Ni", "Ni", "Ni", "Ni", "Ni", "Ni", "Ni", "Ni", "B", "B", "Ni", "Ni", "Ni", "Ni", "B", "B", "B", "B", "Ni", "Ni", "Ni", "Ni", "B", "B", "Ni", "Ni", "Ni", "Ni", "Ni", "Ni", "Ni", "Ni", "Ni", "Ni"], "cartesian_positions_angstrom": [[-4.204, -2.218, -16.566], [-10.161, -8.21, -16.576], [-3.911, -10.102, -16.53], [-5.988, -4.041, -16.383], [-2.854, -0.865, -16.205], [-6.482, -6.431, -16.063], [-0.42, -0.394, -16.118], [-8.808, -6.85, -16.051], [-4.389, -7.629, -15.686], [-8.494, -11.863, -15.743], [-2.46, -5.895, -15.604], [-6.386, -1.526, -15.636], [-7.396, -10.169, -15.634], [-1.481, -4.164, -15.552], [-10.698, -11.568, -15.56], [-4.772, -5.767, -15.204], [-7.832, -8.308, -15.209], [-1.992, -2.314, -15.18], [-3.82, -4.027, -15.078], [-9.687, -9.954, -15.04], [-3.403, -9.084, -14.932], [-5.49, -2.965, -14.729], [-7.765, -3.446, -14.724], [-5.605, -9.545, -14.732], [-6.272, -11.973, -14.549], [-8.247, -5.942, -14.305], [-10.174, -7.742, -14.063], [-4.14, -1.611, -14.034], [-5.924, -4.731, -13.882], [-3.7, -10.925, -13.975], [-8.338, -1.324, -13.908], [-5.993, -7.302, -13.792], [-1.848, -4.232, -13.537], [-7.774, -10.26, -13.574], [-9.577, -11.874, -13.477], [-3.874, -6.012, -13.288], [-8.044, -8.039, -12.875], [-6.259, -2.204, -12.861], [-4.087, -8.467, -12.814], [-3.948, -3.623, -12.702], [-5.774, -10.855, -12.667], [-7.821, -4.038, -12.426], [-2.15, -1.893, -12.444], [-9.896, -9.712, -12.413], [-9.8, -6.176, -12.267], [-5.881, -6.008, -11.948], [-4.083, -1.099, -11.396], [-4.047, -10.388, -11.363], [-8.021, -0.83, -11.312], [-8.059, -10.58, -11.122], [-6.049, -1.944, -10.117], [-1.938, -1.94, -10.066], [-10.268, -10.025, -9.986], [-5.864, -10.083, -9.927], [-9.267, -6.067, -9.856], [-6.728, -6.042, -9.692], [-1.926, -3.99, -8.668], [-6.069, -3.936, -8.602], [-9.961, -8.053, -8.551], [-6.045, 0.008, -8.533], [-6.049, -8.075, -8.492], [-2.013, -0.027, -8.486], [-3.986, -4.025, -7.229], [-3.979, -7.974, -7.15], [-8.032, -3.927, -7.097], [-4.037, -0.02, -7.106], [-0.002, 0.004, -7.085], [-8.025, -8.106, -7.038], [-8.026, -6.008, -5.702], [-8.029, -1.966, -5.646], [-4.01, -5.989, -5.708], [-4.012, -2.038, -5.713], [-8.03, -10.092, -5.642], [-4.01, -9.999, -5.7], [-6.02, -10.033, -4.257], [-6.02, -6.02, -4.257], [-10.033, -10.033, -4.257], [-2.007, -6.02, -4.257], [-2.007, -2.007, -4.257], [-6.02, -2.007, -4.257], [-6.02, -8.027, -2.838], [-6.02, -4.013, -2.838], [-10.033, -8.027, -2.838], [-2.007, -4.013, -2.838], [-2.007, 0.0, -2.838], [-6.02, 0.0, -2.838], [-4.013, -12.04, -1.419], [-4.013, -8.027, -1.419], [-8.027, -12.04, -1.419], [-8.027, -8.027, -1.419], [-8.027, -4.013, -1.419], [-4.013, -4.013, -1.419], [-4.013, -10.033, 0.0], [-4.013, -6.02, 0.0], [-8.027, -10.033, 0.0], [-8.027, -6.02, 0.0], [-8.027, -2.007, 0.0], [-4.013, -2.007, 0.0], [-6.02, -2.007, 1.419], [-10.033, -10.033, 1.419], [-2.007, -2.007, 1.419], [-6.02, -10.033, 1.419], [-6.02, -6.02, 1.419], [-2.007, -6.02, 1.419], [-6.02, 0.0, 2.838], [-10.033, -8.027, 2.838], [-2.007, 0.0, 2.838], [-6.02, -8.027, 2.838], [-6.02, -4.013, 2.838], [-2.007, -4.013, 2.838], [-4.013, -4.013, 4.257], [-8.027, -12.04, 4.257], [-8.027, -4.013, 4.257], [-4.013, -12.04, 4.257], [-4.013, -8.027, 4.257], [-8.027, -8.027, 4.257], [-4.031, -1.995, 5.628], [-8.024, -10.046, 5.708], [-8.05, -1.988, 5.665], [-4.011, -10.039, 5.689], [-4.009, -6.023, 5.73], [-8.005, -6.031, 5.694], [-6.014, -1.939, 7.034], [-2.064, -1.935, 7.05], [-9.989, -6.038, 7.145], [-10.047, -10.061, 7.134], [-5.998, -10.072, 7.14], [-6.036, -6.076, 7.187], [-6.127, -3.93, 8.436], [-2.02, -3.933, 8.445], [-9.967, -8.071, 8.575], [-10.086, -12.061, 8.594], [-1.992, -0.019, 8.61], [-5.986, -8.138, 8.648], [-4.09, -3.936, 9.742], [-8.093, -3.327, 9.838], [-3.9, -8.266, 10.054], [-8.055, -12.011, 10.025], [-8.05, -0.633, 10.019], [-8.003, -8.311, 10.09], [-8.205, -5.984, 10.955], [-4.206, -6.006, 11.0], [-10.927, -10.314, 11.324], [-4.017, -2.087, 11.313], [-8.104, -10.444, 12.065], [-0.048, -0.037, 12.293], [-8.21, -3.427, 12.305], [-7.77, -8.055, 12.411], [-2.242, -5.534, 12.43], [-6.057, -6.121, 12.614], [-1.98, -1.501, 12.708], [-5.976, -1.263, 12.827], [-3.787, -7.497, 12.98], [-4.652, -9.775, 13.265], [-8.134, -5.512, 13.397], [-6.186, -3.652, 13.382], [-6.333, -11.361, 13.424], [-10.267, -10.745, 13.679], [-4.035, -2.443, 13.643], [-9.753, -8.332, 13.717], [-4.146, -4.942, 13.762], [-7.95, -1.902, 14.04], [-5.939, -8.003, 14.07], [-1.793, -3.728, 14.113], [-7.839, -9.763, 14.343], [-4.453, -0.132, 14.526], [-2.271, -6.203, 14.654], [-4.557, -6.673, 14.712], [-6.628, -0.517, 14.821], [-4.338, -11.673, 14.84], [-6.235, -5.625, 15.008], [-2.218, -1.314, 15.031], [-8.104, -7.37, 15.076], [-5.205, -3.912, 15.111], [-11.328, -10.102, 15.345], [-6.704, -11.504, 15.447], [-8.538, -5.503, 15.447], [-3.655, -8.129, 15.569], [-7.607, -3.757, 15.541], [-5.662, -2.029, 15.535], [-5.57, -9.839, 15.62], [-1.236, -2.766, 15.888], [-9.61, -9.246, 15.963], [-3.532, -3.199, 15.918], [-7.185, -8.8, 16.01], [-4.045, -5.585, 16.308], [-10.108, -11.572, 16.4], [-7.909, -1.386, 16.46], [-5.844, -7.434, 16.499], [-7.774, -10.52, 16.769], [-1.716, -4.52, 16.659], [-3.885, -0.829, 16.835], [-9.86, -6.88, 16.904], [-3.72, -9.949, 17.22], [-5.712, -3.938, 17.054], [-5.556, -11.786, 17.223], [-7.527, -5.78, 17.209], [-2.024, -2.12, 17.605], [-8.048, -8.158, 17.664], [-4.354, -2.575, 17.645], [-10.338, -8.607, 17.73], [-6.032, -1.589, 17.988], [-3.983, -7.612, 18.037], [-7.948, -3.329, 17.992], [-5.95, -9.347, 18.054], [-9.036, -11.922, 18.156], [-3.035, -5.855, 18.051], [-8.303, -1.462, 18.472], [-6.286, -7.463, 18.462], [-9.425, -10.049, 18.63], [-3.4, -3.998, 18.53], [-11.339, -11.783, 18.639], [-5.318, -5.739, 18.526], [-4.98, -10.776, 18.927], [-6.987, -4.753, 18.879], [-7.307, -11.23, 19.012], [-9.322, -5.217, 18.941], [-3.806, -1.57, 19.332], [-9.8, -7.61, 19.404], [-5.633, -3.387, 19.464], [-3.614, -9.413, 19.581], [-1.461, -0.489, 19.72], [-7.48, -6.5, 19.678], [-1.599, -2.844, 19.875], [-7.617, -8.868, 19.933], [-9.454, -11.979, 20.141], [-3.449, -5.983, 20.013], [-7.269, -1.754, 20.256], [-5.279, -7.783, 20.204], [-7.784, -4.13, 20.589], [-5.769, -10.154, 20.662], [-2.082, -4.613, 20.673], [-8.098, -10.615, 20.736], [-3.751, -3.595, 20.953], [-9.782, -9.648, 21.086], [-5.665, -5.33, 20.966], [-11.691, -11.375, 21.068], [-2.783, -1.869, 21.136], [-8.821, -7.934, 21.177], [-6.034, -3.462, 21.449], [-4.026, -9.523, 21.567], [-7.137, -12.032, 21.626], [-9.126, -6.042, 21.557], [-5.036, -1.744, 21.603], [-3.071, -7.775, 21.59], [-6.706, -0.747, 21.949], [-4.76, -6.782, 21.859], [-1.027, -1.202, 21.983], [-7.03, -7.241, 21.923], [-1.532, -3.574, 22.351], [-7.565, -9.597, 22.418], [-3.334, -5.453, 22.34], [-9.371, -11.427, 22.564], [-7.199, -2.499, 22.725], [-5.217, -8.489, 22.734], [-7.32, -4.848, 22.817], [-5.339, -10.837, 22.939]]}, "structure_relaxed_in_r2scan": {"lattice_angstrom": [[-8.027, 0.0, 0.0], [-4.013, -12.04, 0.0], [-5.069, -5.746, 39.706]], "species": ["Ni", "Ni", "Ni", "Ni", "B", "Ni", "Ni", "B", "Ni", "Ni", "Ni", "Ni", "B", "B", "B", "B", "Ni", "Ni", "Ni", "Ni", "B", "B", "Ni", "Ni", "Ni", "Ni", "Ni", "Ni", "Ni", "Ni", "Ge", "Ni", "Ni", "Ni", "Ge", "Ni", "Ge", "Ni", "Ge", "Ge", "Ge", "Ge", "Ni", "Ni", "Ge", "Ge", "Ge", "Ni", "Ge", "Ge", "Ge", "Ge", "Ge", "Ge", "Ge", "Ge", "Ge", "Ge", "Ge", "Ge", "Ge", "Ge", "Ge", "Ge", "Ge", "Ge", "Ge", "Ge", "Ge", "Ge", "Ge", "Ge", "Ge", "Ge", "Ge", "Ge", "Ge", "Ge", "Ge", "Ge", "Ge", "Ge", "Ge", "Ge", "Ge", "Ge", "Ge", "Ge", "Ge", "Ge", "Ge", "Ge", "Ge", "Ge", "Ge", "Ge", "Ge", "Ge", "Ge", "Ge", "Ge", "Ge", "Ge", "Ge", "Ge", "Ge", "Ge", "Ge", "Ge", "Ge", "Ge", "Ge", "Ge", "Ge", "Ge", "Ge", "Ge", "Ge", "Ge", "Ge", "Ge", "Ge", "Ge", "Ge", "Ge", "Ge", "Ge", "Ge", "Ge", "Ge", "Ge", "Ge", "Ge", "Ge", "Ge", "Ge", "Ge", "Ge", "Ge", "Ge", "Ge", "Ge", "Ge", "Ge", "Ge", "Ni", "Ge", "Ni", "Ge", "Ge", "Ge", "Ge", "Ni", "Ge", "Ni", "Ni", "Ni", "Ni", "Ni", "Ge", "Ni", "Ni", "Ni", "Ni", "Ni", "Ni", "Ni", "B", "B", "Ni", "Ni", "Ni", "Ni", "B", "B", "B", "B", "Ni", "Ni", "Ni", "Ni", "B", "Ni", "Ni", "B", "Ni", "Ni", "Ni", "Ni", "Ni", "Ni", "Ni", "Ni", "Ni", "Ni", "Ni", "Ni", "Ni", "Ni", "B", "B", "Ni", "Ni", "Ni", "Ni", "B", "B", "B", "B", "Ni", "Ni", "Ni", "Ni", "B", "B", "Ni", "Ni", "Ni", "Ni", "Ni", "Ni", "Ni", "Ni", "Ni", "Ni", "Ni", "Ni", "Ni", "Ni", "Ni", "Ni", "B", "B", "Ni", "Ni", "Ni", "Ni", "B", "B", "B", "B", "Ni", "Ni", "Ni", "Ni", "B", "B", "Ni", "Ni", "Ni", "Ni", "Ni", "Ni", "Ni", "Ni", "Ni", "Ni"], "cartesian_positions_angstrom": [[-4.2, -2.208, -16.566], [-10.168, -8.203, -16.574], [-3.928, -10.113, -16.523], [-5.99, -4.059, -16.373], [-2.849, -0.867, -16.166], [-6.49, -6.446, -16.073], [-0.427, -0.421, -16.086], [-8.807, -6.852, -16.04], [-4.386, -7.61, -15.706], [-8.494, -11.86, -15.724], [-2.451, -5.887, -15.591], [-6.382, -1.539, -15.673], [-7.368, -10.18, -15.609], [-1.462, -4.151, -15.535], [-10.704, -11.591, -15.544], [-4.803, -5.754, -15.191], [-7.838, -8.315, -15.199], [-1.986, -2.307, -15.122], [-3.83, -4.017, -15.094], [-9.712, -9.958, -15.059], [-3.417, -9.067, -14.931], [-5.495, -2.952, -14.724], [-7.755, -3.414, -14.726], [-5.612, -9.489, -14.704], [-6.272, -11.923, -14.546], [-8.259, -5.911, -14.308], [-10.168, -7.749, -14.069], [-4.143, -1.599, -14.033], [-5.924, -4.7, -13.838], [-3.738, -10.926, -14.014], [-8.333, -1.31, -13.851], [-6.0, -7.241, -13.803], [-1.864, -4.247, -13.548], [-7.805, -10.237, -13.577], [-9.607, -11.865, -13.464], [-3.851, -6.028, -13.308], [-8.032, -8.012, -12.855], [-6.238, -2.219, -12.787], [-4.097, -8.477, -12.81], [-3.978, -3.634, -12.705], [-5.804, -10.812, -12.653], [-7.846, -4.023, -12.413], [-2.144, -1.971, -12.395], [-9.918, -9.7, -12.415], [-9.798, -6.185, -12.259], [-5.789, -6.031, -11.922], [-4.072, -1.103, -11.399], [-4.061, -10.393, -11.366], [-8.006, -0.834, -11.286], [-8.069, -10.58, -11.124], [-6.031, -1.96, -10.1], [-1.902, -1.971, -10.045], [-10.283, -10.034, -9.984], [-5.877, -10.06, -9.928], [-9.265, -6.075, -9.854], [-6.728, -6.03, -9.702], [-1.925, -4.013, -8.638], [-6.069, -3.947, -8.575], [-9.963, -8.064, -8.554], [-6.032, 0.007, -8.539], [-6.047, -8.058, -8.492], [-2.005, -0.02, -8.504], [-3.987, -4.027, -7.21], [-3.979, -7.979, -7.145], [-8.03, -3.942, -7.08], [-4.026, -0.021, -7.11], [0.006, -0.004, -7.092], [-8.026, -8.102, -7.04], [-8.025, -6.015, -5.7], [-8.03, -1.975, -5.647], [-4.011, -5.996, -5.702], [-4.01, -2.038, -5.716], [-8.028, -10.087, -5.645], [-4.011, -10.007, -5.708], [-6.02, -10.033, -4.257], [-6.02, -6.02, -4.257], [-10.033, -10.033, -4.257], [-2.007, -6.02, -4.257], [-2.007, -2.007, -4.257], [-6.02, -2.007, -4.257], [-6.02, -8.027, -2.838], [-6.02, -4.013, -2.838], [-10.033, -8.027, -2.838], [-2.007, -4.013, -2.838], [-2.007, 0.0, -2.838], [-6.02, 0.0, -2.838], [-4.013, -12.04, -1.419], [-4.013, -8.027, -1.419], [-8.027, -12.04, -1.419], [-8.027, -8.027, -1.419], [-8.027, -4.013, -1.419], [-4.013, -4.013, -1.419], [-4.013, -10.033, 0.0], [-4.013, -6.02, 0.0], [-8.027, -10.033, 0.0], [-8.027, -6.02, 0.0], [-8.027, -2.007, 0.0], [-4.013, -2.007, 0.0], [-6.02, -2.007, 1.419], [-10.033, -10.033, 1.419], [-2.007, -2.007, 1.419], [-6.02, -10.033, 1.419], [-6.02, -6.02, 1.419], [-2.007, -6.02, 1.419], [-6.02, 0.0, 2.838], [-10.033, -8.027, 2.838], [-2.007, 0.0, 2.838], [-6.02, -8.027, 2.838], [-6.02, -4.013, 2.838], [-2.007, -4.013, 2.838], [-4.013, -4.013, 4.257], [-8.027, -12.04, 4.257], [-8.027, -4.013, 4.257], [-4.013, -12.04, 4.257], [-4.013, -8.027, 4.257], [-8.027, -8.027, 4.257], [-4.026, -1.997, 5.626], [-8.019, -10.042, 5.713], [-8.049, -1.987, 5.668], [-4.0, -10.035, 5.682], [-4.002, -6.019, 5.738], [-7.996, -6.036, 5.699], [-6.009, -1.946, 7.034], [-2.062, -1.936, 7.056], [-9.975, -6.031, 7.155], [-10.043, -10.042, 7.137], [-5.984, -10.06, 7.132], [-6.023, -6.073, 7.201], [-6.125, -3.93, 8.451], [-1.988, -3.929, 8.462], [-9.96, -8.054, 8.595], [-10.079, -12.05, 8.575], [-1.964, -0.001, 8.598], [-5.954, -8.137, 8.661], [-4.071, -3.902, 9.739], [-8.073, -3.234, 9.836], [-3.876, -8.252, 10.102], [-8.039, -11.984, 9.996], [-8.028, -0.605, 10.008], [-7.972, -8.328, 10.079], [-8.231, -6.002, 10.956], [-4.245, -5.961, 11.022], [-10.837, -10.32, 11.33], [-3.994, -2.048, 11.302], [-8.066, -10.441, 12.045], [-0.003, -0.04, 12.302], [-8.236, -3.437, 12.287], [-7.78, -8.063, 12.411], [-2.224, -5.53, 12.402], [-6.079, -6.16, 12.614], [-1.97, -1.511, 12.68], [-5.989, -1.312, 12.804], [-3.785, -7.547, 12.945], [-4.65, -9.799, 13.238], [-8.122, -5.488, 13.43], [-6.235, -3.647, 13.423], [-6.312, -11.381, 13.425], [-10.263, -10.728, 13.73], [-4.052, -2.486, 13.651], [-9.745, -8.345, 13.682], [-4.157, -4.964, 13.724], [-7.973, -1.903, 14.05], [-5.927, -8.01, 14.094], [-1.802, -3.761, 14.132], [-7.84, -9.806, 14.343], [-4.463, -0.162, 14.507], [-2.292, -6.229, 14.629], [-4.54, -6.681, 14.688], [-6.62, -0.538, 14.807], [-4.325, -11.678, 14.872], [-6.212, -5.628, 15.021], [-2.224, -1.303, 15.01], [-8.106, -7.363, 15.043], [-5.168, -3.918, 15.102], [-11.341, -10.08, 15.345], [-6.725, -11.495, 15.432], [-8.589, -5.507, 15.443], [-3.657, -8.115, 15.597], [-7.62, -3.776, 15.537], [-5.667, -2.041, 15.56], [-5.563, -9.842, 15.625], [-1.24, -2.757, 15.874], [-9.61, -9.225, 15.947], [-3.524, -3.176, 15.926], [-7.178, -8.791, 15.966], [-4.041, -5.57, 16.296], [-10.106, -11.56, 16.388], [-7.901, -1.399, 16.461], [-5.844, -7.434, 16.51], [-7.781, -10.508, 16.761], [-1.727, -4.508, 16.667], [-3.881, -0.817, 16.833], [-9.851, -6.868, 16.896], [-3.714, -9.948, 17.223], [-5.711, -3.942, 17.053], [-5.556, -11.8, 17.207], [-7.538, -5.788, 17.193], [-2.024, -2.124, 17.6], [-8.044, -8.172, 17.64], [-4.358, -2.566, 17.641], [-10.325, -8.596, 17.72], [-6.023, -1.584, 18.001], [-3.972, -7.612, 18.039], [-7.95, -3.335, 17.976], [-5.948, -9.353, 18.042], [-9.035, -11.919, 18.149], [-3.038, -5.852, 18.044], [-8.31, -1.469, 18.461], [-6.3, -7.472, 18.459], [-9.435, -10.049, 18.623], [-3.41, -3.997, 18.528], [-11.352, -11.787, 18.613], [-5.323, -5.752, 18.512], [-4.985, -10.781, 18.921], [-6.989, -4.761, 18.861], [-7.314, -11.222, 19.003], [-9.328, -5.208, 18.935], [-3.8, -1.558, 19.329], [-9.792, -7.602, 19.395], [-5.636, -3.399, 19.455], [-3.618, -9.421, 19.571], [-1.476, -0.495, 19.698], [-7.495, -6.505, 19.662], [-1.595, -2.846, 19.873], [-7.609, -8.871, 19.923], [-9.463, -11.975, 20.13], [-3.447, -5.98, 20.004], [-7.282, -1.772, 20.231], [-5.289, -7.798, 20.195], [-7.788, -4.15, 20.576], [-5.775, -10.174, 20.654], [-2.08, -4.612, 20.665], [-8.104, -10.616, 20.73], [-3.747, -3.599, 20.95], [-9.783, -9.646, 21.086], [-5.661, -5.342, 20.949], [-11.699, -11.386, 21.043], [-2.79, -1.873, 21.122], [-8.814, -7.934, 21.16], [-6.052, -3.476, 21.431], [-4.028, -9.535, 21.552], [-7.15, -12.039, 21.619], [-9.139, -6.047, 21.554], [-5.058, -1.76, 21.564], [-3.088, -7.782, 21.56], [-6.714, -0.761, 21.924], [-4.772, -6.796, 21.853], [-1.044, -1.208, 21.961], [-7.042, -7.235, 21.918], [-1.538, -3.578, 22.354], [-7.569, -9.597, 22.409], [-3.35, -5.453, 22.327], [-9.376, -11.439, 22.548], [-7.22, -2.518, 22.696], [-5.241, -8.512, 22.706], [-7.319, -4.871, 22.802], [-5.346, -10.858, 22.926]]}}], "notes_on_the_results": {"notes": ["in its cell the two crystals have mixed, so the interface isn't abrupt: the barrier there is that of the mixed layer found, and not of the contact's own crystal and face, and the interface energy includes the heat of that reaction, as far as this thin cell and short search let it go", "the search could add or remove atoms at the chemical potentials given, as if from a reservoir, and the interface energy includes what that gained; had the two crystals been their only source, with pure elements left over, the same cells would give 0.86 J/m², or less if those elements reacted in turn"]}, "run_times": ["structure search with the learned potential PET-MAD, 2 runs (210 to 257 atoms): 1,145 to 1,152 s each on 16 vCPUs (AMD EPYC).", "r²SCAN relaxation in our DFT code (257 atoms): 267 s on 60 vCPUs (Intel Xeon).", "r²SCAN single point in our DFT code (257 atoms): 961 s on 60 vCPUs (AMD EPYC)."]}